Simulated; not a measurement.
{"formula": "C6H14ClNO", "space_group": "P2_1", "property": "Bader charges", "method": {"name": "r²SCAN+rVV10, with Bader's analysis of the density", "program": "our DFT code", "known_error": "In our tests on over 100 crystals, our DFT code's and VASP's mean charges of an element differed by 0.01 e in the median, and by about 0.3 e at most, in perchlorates, where our DFT code's match a calculation with all the electrons."}, "notes": ["Sites are numbered by element in the order of the structure's list, and are given only where an element's atoms differ by 0.05 e or more.", "A Bader charge is not an oxidation state: in a salt it's usually smaller, and in an alloy it also counts how the atoms share the space.", "Our own script averages the atoms' charges, and gives any maximum of the density on a bond between two like atoms of a non-metal or metalloid to those atoms.", "The remaining notes are on the crystal's structure and ground state.", "In a crystal of molecules, the gap in r²SCAN+rVV10 was typically 35 to 45% narrower than by G₀W₀ in our tests."], "caution": "The crystal's structure or ground state is in some doubt; see the notes after the results.", "structure": {"cell": {"a": 6.5, "b": 7.117, "c": 8.582, "beta": 101.77}, "sites": [["C", "2a", -0.0113, -0.0038, 0.2979], ["C", "2a", 0.1464, 0.4373, 0.5854], ["C", "2a", 0.3284, 0.5456, 0.9138], ["C", "2a", 0.3576, 0.5386, 0.625], ["C", "2a", 0.4247, 0.5047, 0.3646], ["C", "2a", 0.4661, 0.5, 0.7962], ["H", "2a", 0.0289, 0.4832, 0.9497], ["H", "2a", 0.0165, 0.1479, 0.3016], ["H", "2a", 0.0621, 0.4706, 0.4648], ["H", "2a", 0.1398, 0.3033, 0.874], ["H", "2a", 0.1726, 0.285, 0.5928], ["H", "2a", 0.14, 0.9247, 0.3211], ["H", "2a", 0.2955, 0.696, 0.9168], ["H", "2a", 0.3115, 0.3951, 0.3152], ["H", "2a", 0.3287, 0.6906, 0.6073], ["H", "2a", 0.4015, 0.4987, 0.0332], ["H", "2a", 0.3475, 0.6414, 0.3401], ["H", "2a", 0.3892, 0.0817, 0.1722], ["H", "2a", 0.5106, 0.3514, 0.8061], ["H", "2a", 0.4398, 0.9985, 0.6922], ["O", "2a", 0.5012, 0.48, 0.5302], ["N", "2a", 0.1214, 0.4495, 0.8674], ["Cl", "2a", 0.12, 0.0166, 0.8602]], "relaxed_in": "r²SCAN+rVV10", "starting_structure": "a measured one from the Crystallography Open Database"}, "values": {"mean_charges_e": {"C": 0.26, "H": 0.1, "O": -1.13, "N": -1.13, "Cl": -0.77}, "charges_of_unlike_sites_e": {"C1": 0.28, "C2": -0.01, "C3": 0.27, "C4": 0.53, "C5": 0.47, "C6": 0.02, "H1": 0.48, "H2": 0.06, "H3": 0.05, "H4": 0.48, "H5": 0.03, "H6": 0.08, "H7": 0.08, "H8": 0.01, "H9": 0.02, "H10": 0.06, "H11": 0.02, "H12": 0.03, "H13": 0.02, "H14": 0.05}, "mean_basin_volumes_Å3": {"C": 7.9, "H": 6.1, "O": 14.0, "N": 11.1, "Cl": 35.5}}, "ground_state": {"method": "r²SCAN+rVV10", "program": "our DFT code", "energy_above_hull_meV_per_atom": 124, "magnetic_order": "none"}, "notes_on_the_results": {"notes": ["The remaining notes are on the crystal's structure and ground state.", "Its volume ends 7% smaller than in the measured structure from which it began. The calculation leaves out thermal and zero-point expansion.", "Learned potentials relaxed some other structures of this formula and put them higher, and DFT didn't calculate them, so one may still be lower."]}, "run_times": {"this_property": ["Our DFT code, r²SCAN+rVV10 single point with Bader charges (46 atoms, 120 k-points): 39 s on 16 vCPUs (Intel Xeon)."]}}